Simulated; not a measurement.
{"material": "A free film of polar orthorhombic (Pca2₁) HfO2 with (010) faces, 6 layers of cations thick, at its crystal's own lattice, with 1 × (O replaced by 2 Cl) on each face of the cell", "series": ["A free film of polar orthorhombic (Pca2₁) HfO2 with (010) faces, 6 layers of cations thick, at its crystal's own lattice, with both faces ended alike. What changes is the ending.", "A free film of HfO2 with faces that come from the fluorite cube's {100}, 6 layers of cations thick, at its crystal's own lattice, with 1 × (O replaced by 2 Cl) on each face of the cell. What changes is the phase and its face.", "A free film of a compound in the phase polar orthorhombic (Pca2₁) with (010) faces, 6 layers of cations thick, at its crystal's own lattice, with 1 × (O replaced by 2 Cl) on each face of the cell. What changes is the compound."], "method": "Plane-wave PAW DFT in VASP 6.6.1, with static nuclei and a 600 eV cutoff, on a neutral periodic film of Hf12O22Cl4 with 14 Å of vacuum and a dipole correction. It was cut from the crystal's r²SCAN+rVV10 structure (indexed on a cell of 5.225, 5.015 and 5.038 Å at 90.0°, 90.0° and 90.0°), with a face of 5.038 × 5.225 Å at 90.0°. Energies are on a 2×2 k-mesh that is shifted off Γ. Levels are on a 2×2 one with Γ, which can miss a band's edge, and so are HSE06's energies, as differences from r²SCAN+rVV10's. One-shot HSE06 is HSE06's energy and levels on r²SCAN+rVV10's orbitals, without self-consistency. There is no vibrational energy, substrate or electrode. The learned potential PET-MAD, with an electrostatic term of ours, relaxed 858 arrangements of a face on 3 cuts of the crystal, with the inside held, and then 55 whole films. It also relaxed 1 start made from the forms that like films take at another thickness or strain, in a smaller cell or in a like compound. With steps from PET-MAD, r²SCAN+rVV10 relaxed 6 structures, and this is the lowest that keeps the phase. The others ended +0.00, +0.37, +0.47, +0.48 and +0.59 eV from it. No larger cell was searched, and no other phase unless this film or a like one fell into it. Every atom was free, with no symmetry. The other functionals' values are single points on that structure and on its crystal's. By our own marks, a film keeps its phase if at most a twentieth of its middle layers' bonds break, as few are new, and as vectors they lie within 0.35 Å of the crystal's on average. A bond that moves by over 1.2 Å counts as broken.", "known_errors": ["We have no measured energy for this sort of ending.", "The crystals' ionisation energies in HSE06, one-shot or self-consistent, against 9 from photoemission on oxides and GaN: 7% off on average (our mark is 10%), and 3 are too large in size; the changes between them are 71% off (mark 50%), and 24 of 27 go the right way. This missed our marks.", "A search with twice the effort, from another seed, found a lower form, by over 0.02 J/m², in 3 of 34 films with an ending or moved ions that keep their phase. The largest gain was 0.09 J/m², or 8% of their mean surface energy.", "The records give the forms so found, but a film with no such start may have missed as much.", "In PBEsol, Quantum ESPRESSO's energies for each area differ from VASP's by 1.1% on average, in 82 of our bare films.", "On average over the 348 of our bare HfO2 films that had both, one-shot HSE06 differs from self-consistent HSE06 by 0.3% in the energy for each area, +0.05 eV (+0.6%) in the ionisation energy and +0.13 eV (+2.5%) in the gap.", "Another code, our DFT code, with its own PAW files, puts the polar, antipolar and tetragonal crystals' r²SCAN+rVV10 energies over the monoclinic's within 2.1 meV per cation of VASP's, and within 3.5%."], "doubts": ["It was cut through a plane of cations, which left at least one face grooved or stepped, with its outer plane only partly filled. Its layers here are equal groups of cations in order of their heights as cut, and one may span two planes.", "Some of these results are doubtful; see the notes after them."], "thickness_at_the_crystal's_density_nm": 1.5, "r²SCAN+rVV10_phase": "Of the 53 bonds that its middle has as cut, it has broken 0, and it has made 0 new. As vectors they lie 0.10 Å from the crystal's. The coordination there is 6.7. So it keeps its phase.", "energies": {"about": "The film's energy over that of its crystal and the gases, for the area of its two faces, so it's their mean. The cell takes up 4 HCl and gives off 2 H2O, as free molecules at 0 K.", "surface_energy_J_per_m2": {"r²SCAN+rVV10": 1.209, "r²SCAN": 1.048, "PBEsol": 0.975, "LDA": 1.107, "one-shot HSE06": 0.896, "HSE06": 0.888, "spread_as_percent_of_the_main_value": 27}, "the_compound's_usual_phase": "monoclinic (P2₁/c)", "the_film's_energy_over_that_phase's_crystal_and_the_gases_meV_per_cation": {"r²SCAN+rVV10": 375.9, "r²SCAN": 348.7, "PBEsol": 327.0, "LDA": 351.7, "one-shot HSE06": 317.3, "HSE06": 315.5}, "its_own_crystal's_part_of_that_meV_per_cation": {"r²SCAN+rVV10": 44.8, "r²SCAN": 61.7, "PBEsol": 60.0, "LDA": 48.6, "one-shot HSE06": 71.9, "HSE06": 72.4}, "coverage": "3.80 × (O replaced by 2 Cl) per nm²", "energy_of_the_change_from_the_bare_film_eV": {"for": "each (O replaced by 2 Cl)", "r²SCAN+rVV10": -1.841, "r²SCAN": -1.696, "PBEsol": -1.545, "LDA": -1.682, "one-shot HSE06": -1.704, "HSE06": -1.709, "methods_agree_on_the_sign": "yes"}}, "r²SCAN+rVV10_stress": {"about": "The film's stress beyond its crystal's, as the mean of its two faces. It's positive where a face would shrink, and x is along the cell's first axis.", "surface_stress_N_per_m": {"xx": -2.04, "yy": -0.39, "xy": -2.22}}, "r²SCAN+rVV10_polarisation": {"cations'_mean_shift_against_the_anions_along_x_y_and_the_normal_A": {"in_the_crystal": [-0.287, 0.0, 0.0], "in_the_film's_middle": [-0.258, 0.007, -0.019]}, "about_that_shift": "The film's is the crystal's, plus the mean change in each middle cation's offset from the centre of the 8 anions that are its nearest in the unstrained crystal.", "that_shift_in_the_middle_along_the_crystal's_as_percent_of_it": 90}, "levels_eV": {"the_top's_vacuum_over_the_bottom's": {"r²SCAN+rVV10": 0.01, "r²SCAN": 0.01, "PBEsol": 0.01, "LDA": 0.01, "HSE06": 0.02}, "about_the_edges": "Against the vacuum beside each face. The film's own edges are its last filled and first empty levels, wherever in the film they lie. The crystal's edges are those of the bulk, placed by the mean potential at the middle layers' cations, so they leave out surface states and confinement.", "the_film's_own_edges": {"r²SCAN+rVV10": {"top": {"ionisation_energy": 8.8, "electron_affinity": 4.03}, "bottom": {"ionisation_energy": 8.78, "electron_affinity": 4.01}, "gap": 4.77}, "one-shot HSE06": {"top": {"ionisation_energy": 9.53, "electron_affinity": 3.54}, "bottom": {"ionisation_energy": 9.51, "electron_affinity": 3.53}, "gap": 5.98}, "HSE06": {"top": {"ionisation_energy": 9.51, "electron_affinity": 3.65}, "bottom": {"ionisation_energy": 9.49, "electron_affinity": 3.63}, "gap": 5.87}}, "the_crystal's_edges": {"r²SCAN+rVV10": {"top": {"ionisation_energy": 8.88, "electron_affinity": 3.87}, "bottom": {"ionisation_energy": 8.87, "electron_affinity": 3.86}, "gap": 5.01}, "one-shot HSE06": {"top": {"ionisation_energy": 9.64, "electron_affinity": 3.36}, "bottom": {"ionisation_energy": 9.62, "electron_affinity": 3.35}, "gap": 6.27}, "HSE06": {"top": {"ionisation_energy": 9.66, "electron_affinity": 3.47}, "bottom": {"ionisation_energy": 9.64, "electron_affinity": 3.46}, "gap": 6.18}}, "change_in_the_crystal's_ionisation_energy_from_the_bare_film_as_the_faces'_mean": {"r²SCAN+rVV10": 1.02, "one-shot HSE06": 1.02, "HSE06": 1.05, "methods_agree_on_the_sign": "yes"}}, "r²SCAN+rVV10_structure": {"about": "Coordinations are Hoppe's effective ones, with their weighted bond lengths. An anion's charge is Bader's, with its hydrogens'. A face's anions are those down to 1.2 Å under its outer layer of cations.", "space_group_within_0.05_A": "P1", "its_cut_leaves_two_like_faces": false, "the_crystal": {"coordination": 6.8, "bond_A": 2.131, "bader_charge_e": 2.66, "anions": ["4 O on 3 cations at 2.10 Å, -1.32 e", "4 O on 4 cations at 2.17 Å, -1.34 e"]}, "layers_of_cations_from_the_top": {"coordination": [5.7, 7.1, 6.5, 6.8, 6.7, 5.4], "bond_A": [2.135, 2.172, 2.118, 2.136, 2.145, 2.102], "bader_charge_e": [2.57, 2.67, 2.65, 2.66, 2.64, 2.57]}, "each_face's_anions_and_any_foreign_ones_inside": {"top": ["1 Cl on 1 cation at 2.34 Å, -0.64 e", "1 Cl on 2 cations at 2.69 Å, -0.69 e", "3 O on 3 cations at 2.08 Å, -1.27 e"], "bottom": ["1 Cl on 1 cation at 2.35 Å, -0.64 e", "1 Cl on 2 cations at 2.61 Å, -0.69 e", "3 O on 3 cations at 2.08 Å, -1.27 e"]}, "cell_A": [[5.038, 0.0, 0.0], [0.0, 5.225, 0.0], [0.0, 0.0, 33.1]], "fractional_positions": {"Cl": "0.4318 0.8988 0.7885; 0.0020 0.3605 0.7275; 0.9727 0.0983 0.2748; 0.5458 0.5331 0.2115", "Hf": "0.2973 0.9797 0.7219; 0.2633 0.5285 0.6543; 0.7274 0.9850 0.6508; 0.2397 0.0390 0.5804; 0.7534 0.4807 0.5792; 0.7445 0.9709 0.4989; 0.2424 0.5364 0.4986; 0.7421 0.4659 0.4292; 0.2461 0.0337 0.4271; 0.2620 0.5407 0.3501; 0.7328 0.9514 0.3447; 0.6730 0.4803 0.2793", "O": "0.5227 0.7295 0.6903; 0.4830 0.2204 0.6862; 0.0327 0.8332 0.6835; 0.9967 0.2477 0.6257; 0.4897 0.2920 0.6153; 0.4845 0.7730 0.6131; 0.9887 0.7501 0.6089; 0.6092 0.1259 0.5501; 0.1017 0.3649 0.5501; 0.6021 0.6323 0.5287; 0.1055 0.8667 0.5286; 0.9951 0.2360 0.4694; 0.4921 0.2671 0.4694; 0.4922 0.7698 0.4585; 0.9955 0.7370 0.4566; 0.0935 0.3707 0.3982; 0.6001 0.1453 0.3969; 0.5942 0.6629 0.3812; 0.1015 0.8918 0.3740; 0.4948 0.2653 0.3209; 0.9501 0.6162 0.3151; 0.4720 0.7610 0.3069"}}, "notes_on_the_results": {"doubts": ["It lies on another cut of the crystal than the one that breaks the fewest bonds, on which it ended higher or left its phase. Like films may lie on either cut, and a difference between them can be mainly due to that.", "The bare film that its change counts from lies on another cut of the crystal, so that change includes rearranging the film from one cut to the other.", "The bare film that its change counts from is only metastable, 0.44 J/m² over one that has left the phase, in r²SCAN+rVV10."]}, "run_times": ["a crystal's r²SCAN+rVV10 relaxation in VASP, with steps from PET-MAD (12 atoms): 430 s on 8 vCPUs (AMD EPYC).", "a search of the faces with the learned potential PET-MAD, 8 runs (36 to 38 atoms): 107 to 389 s each on 16 vCPUs (AMD EPYC, Intel Xeon).", "a film's r²SCAN+rVV10 relaxation in VASP, with steps from PET-MAD, 16 runs (36 to 38 atoms): 285 to 602 s each on 16 vCPUs (AMD EPYC, Intel Xeon).", "relaxations with the learned potential PET-MAD, 11 runs (36 to 38 atoms): 20 to 92 s each on 8 vCPUs (AMD EPYC, Intel Xeon).", "a film's single points in VASP, in r²SCAN+rVV10, r²SCAN, PBEsol and the LDA, with Bader's charges by critic2, 2 runs (36 to 38 atoms): 494 to 510 s each on 16 vCPUs (AMD EPYC).", "a film's one-shot HSE06 single point in VASP, after one in r²SCAN+rVV10, 2 runs (36 to 38 atoms): 334 to 344 s each on 16 vCPUs (AMD EPYC).", "a film's HSE06 single point in VASP, after one in r²SCAN+rVV10, 2 runs (36 to 38 atoms): 1,395 to 2,572 s each on 32 vCPUs (AMD EPYC, Intel Xeon).", "a crystal's single points in VASP, in r²SCAN+rVV10, r²SCAN, PBEsol and the LDA, with Bader's charges by critic2, 2 runs (12 atoms): 212 to 257 s each on 8 vCPUs (AMD EPYC).", "a crystal's one-shot HSE06 single point in VASP, after one in r²SCAN+rVV10, 3 runs (12 atoms): 124 to 157 s each on 8 vCPUs (AMD EPYC).", "a crystal's HSE06 single point in VASP, after one in r²SCAN+rVV10 (12 atoms): 361 s on 16 vCPUs (AMD EPYC).", "a crystal's HSE06 single point in VASP, after one in r²SCAN+rVV10, 2 runs (12 atoms): 583 to 599 s each on 32 vCPUs (AMD EPYC).", "a crystal's r²SCAN+rVV10 relaxation in VASP, with steps from PET-MAD (12 atoms): 473 s on 16 vCPUs (AMD EPYC).", "a crystal's single points in VASP, in r²SCAN+rVV10, r²SCAN, PBEsol and the LDA, with Bader's charges by critic2 (12 atoms): 176 s on 16 vCPUs (AMD EPYC).", "a film's r²SCAN+rVV10 single point in VASP, as a triplet (36 atoms): 1,358 s on 16 vCPUs (AMD EPYC).", "a molecule's r²SCAN+rVV10 relaxation in VASP, and its single points in the other functionals, 2 runs (2 to 3 atoms): 239 to 457 s each on 16 vCPUs (AMD EPYC)."]}